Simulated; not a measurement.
{"formula": "ScTiRh2", "space_group": "P4/mmm", "property": "relaxed structure and formation energy", "method": {"name": "r²SCAN", "program": "dft", "known_error": "On alloys and other crystals with few anions or none in our tests, it missed measured formation enthalpies by 0.05 eV per atom and volumes by 1.5% on average. Its competing phases and elements may have used any of our builds. Put on one zero, their energies agreed within 0.13 meV per atom in nine of ten, but about one magnetic run in fifty ended in another state."}, "notes": ["A learned potential took the relaxation's first steps, and DFT finished it. No distortion of lower symmetry was looked for, except any that an order of spins or orbitals brings, so the crystal may be unstable against one.", "The hull is built from a list of measured and predicted phases of these elements, in the same method. Most of those were relaxed by a learned potential and then loosely by DFT, which in a few left the potential's cell as it was.", "In our tests the cohesive energies of 22 transition metals missed by 0.4 eV per atom on average, and a compound carries its elements' errors in proportion.", "The states at the Fermi level are averaged over about 0.1 eV.", "The formation energy is relative to hcp Sc (ferromagnetic in r²SCAN, unlike the real metal; the moments lower that metal by about 40 meV per Sc atom), ω-Ti (lower in r²SCAN than its usual form) and fcc Rh."], "caution": "Some of these results are doubtful; see the notes after them.", "structure": {"cell": {"a": 4.501, "c": 3.083}, "sites": [["Sc", "1a", 0, 0, 0], ["Ti", "1c", 0.5, 0.5, 0], ["Rh", "2e", 0, 0.5, 0.5]], "relaxed_in": "r²SCAN", "before_relaxation": {"source": "a calculated one from the Alexandria database", "space_group": "P4/mmm", "cell": {"a": 4.531, "c": 3.094}, "sites": [["Sc", "1a", 0, 0, 0], ["Ti", "1c", 0.5, 0.5, 0], ["Rh", "2e", 0, 0.5, 0.5]]}}, "values": {"formation_energy_eV_per_atom": -0.898, "energy_above_hull_meV_per_atom": 47, "cohesive_energy_eV_per_atom": 5.8, "band_gap_eV": 0.0, "states_at_fermi_level_per_eV_per_atom": 0.93, "unenhanced_sommerfeld_coefficient_mJ_per_K2_per_mol_of_atoms": 2.18, "density_g_per_cm3": 7.94, "volume_Å3_per_atom": 15.61, "magnetic_order": "none", "dimensions_of_bonding": 3, "is_polar": false, "nearest_neighbours_Å": {"Sc–Rh": 2.73, "Ti–Rh": 2.73}, "neighbours": {"Sc": "8 Rh at 2.73 Å, 2 Sc at 3.08 Å and 4 Ti at 3.18 Å", "Ti": "8 Rh at 2.73 Å, 2 Ti at 3.08 Å and 4 Sc at 3.18 Å", "Rh": "4 Sc at 2.73 Å, 4 Ti at 2.73 Å and 6 Rh (2 at 3.08 and 4 at 3.18 Å)"}, "lowest_mixture_of_other_formulas": [{"formula": "ScRh", "space_group": "Pm-3m", "share_of_atoms": 0.5, "formation_energy_eV_per_atom": -1.075, "structure_is_from": "the Materials Project"}, {"formula": "TiRh", "space_group": "Cmcm", "share_of_atoms": 0.5, "formation_energy_eV_per_atom": -0.814, "structure_is_by_analogy": true}], "energy_above_that_mixture_meV_per_atom": 47}, "notes_on_the_results": {"notes": ["In a separate calculation of its elastic constants at 0 K, a strain lowered the structure's energy, so it came out mechanically unstable. These values are for it undistorted.", "Another structure of this formula, one built by analogy with a form of ScHfRh₂, in space group Fm-3m, lies 1 meV per atom below the crystal, which counts as a tie, and has nearly the same volume.", "No lower state came from starting with parallel or opposed spins."]}, "run_times": {"relaxation_and_ground_state": ["The learned potential PET-MAD, first guess at the structure, which DFT may not use (4 atoms): 15 s on 4 vCPUs (AMD EPYC).", "r²SCAN single point, 16 runs: from 7 s (4 atoms, 504 k-points, spin-polarised, light settings) to 17 s (8 atoms, 256 k-points, spin-polarised, light settings) on 4 vCPUs, summing to 2.9 min.", "r²SCAN relaxation (4 atoms, 588 k-points, 6 steps): 10 s on 4 vCPUs (Intel Xeon).", "r²SCAN relaxation (4 atoms, 3,388 k-points, 5 steps): 8 s on 16 vCPUs (AMD EPYC).", "r²SCAN single point with band energies (4 atoms, 648 k-points, bands at 328 k-points): 17 s on 4 vCPUs (Intel Xeon).", "Together these used 16 vCPU-minutes."]}}